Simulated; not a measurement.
{"formula": "Ni2Rh5Pt2", "space_group": "C2/m", "property": "relaxed structure and formation energy", "method": {"name": "r²SCAN", "program": "dft", "known_error": "On magnetic metals in our tests, it missed measured formation enthalpies by 0.08 eV per atom and volumes by 2% on average. Its competing phases and elements may have used any of our builds. Put on one zero, their energies agreed within 0.13 meV per atom in nine of ten, but about one magnetic run in fifty ended in another state."}, "notes": ["A learned potential took the relaxation's first steps, and DFT finished it. No distortion of lower symmetry was looked for, except any that an order of spins or orbitals brings, so the crystal may be unstable against one.", "The values with spin–orbit coupling rest on a further run, with no atom moved and the spins started along c. All the others leave it out.", "The hull is built from a list of measured and predicted phases of these elements, in the same method. Most of those were relaxed by a learned potential and then loosely by DFT, which in a few left the potential's cell as it was.", "In our tests the cohesive energies of 22 transition metals missed by 0.4 eV per atom on average, and a compound carries its elements' errors in proportion.", "The states at the Fermi level are averaged over about 0.1 eV.", "A label such as Rh1 counts that element's sites, in the structure's order.", "The formation energy is relative to ferromagnetic fcc Ni, fcc Rh and fcc Pt.", "Our list of phases has no other structure of this formula, so none was compared.", "The magnetic orders were compared without spin–orbit coupling, which is strong on Rh, and can change which is lowest.", "r²SCAN can give a metal moments that are too large, or that the real one lacks, and can choose the wrong order."], "structure": {"cell": {"a": 11.407, "b": 3.77, "c": 6.005, "beta": 108.69}, "sites": [["Ni", "4i", 0.4439, 0, 0.67], ["Rh", "2a", 0, 0, 0], ["Rh", "4i", 0.2201, 0, 0.3324], ["Rh", "4i", 0.3354, 0, 0.9975], ["Pt", "4i", 0.1092, 0, 0.6637]], "relaxed_in": "r²SCAN", "before_relaxation": {"source": "a calculated one from the Alexandria database", "space_group": "C2/m", "cell": {"a": 11.476, "b": 3.814, "c": 6.064, "beta": 108.53}, "sites": [["Ni", "4i", 0.4441, 0, 0.6689], ["Rh", "2a", 0, 0, 0], ["Rh", "4i", 0.2198, 0, 0.3306], ["Rh", "4i", 0.3355, 0, 0.9982], ["Pt", "4i", 0.1093, 0, 0.6631]]}}, "values": {"formation_energy_eV_per_atom": -0.018, "energy_above_hull_meV_per_atom": 41, "cohesive_energy_eV_per_atom": 5.34, "band_gap_eV": 0.0, "states_at_fermi_level_per_eV_per_atom": 1.06, "unenhanced_sommerfeld_coefficient_mJ_per_K2_per_mol_of_atoms": 2.5, "density_g_per_cm3": 13.88, "volume_Å3_per_atom": 13.59, "magnetic_order": "ferromagnetic", "kind_of_order_is_decided_in_this_method": true, "net_moment_μB_per_formula_unit": 6.0, "formation_energy_with_spin_orbit_eV_per_atom": -0.018, "band_gap_with_spin_orbit_eV": 0.0, "states_at_fermi_level_with_spin_orbit_per_eV_per_atom": 1.12, "dimensions_of_bonding": 3, "is_polar": false, "nearest_neighbours_Å": {"Pt–Pt": 2.63, "Ni–Rh": 2.64, "Rh–Rh": 2.66}, "neighbours": {"Ni": "7 Rh at 2.64 to 2.70 Å, 4 Pt (2 at 2.67 and 2 at 2.68 Å) and 1 Ni at 2.73 Å [cuboctahedron]", "Rh1": "6 Rh at 2.66 Å, 4 Ni at 2.66 Å and 2 Pt at 2.69 Å [cuboctahedron]", "Rh2": "3 Ni (2 at 2.65 and 1 at 2.70 Å), 6 Rh (3 at 2.66, 2 at 2.68 and 1 at 2.73 Å) and 3 Pt (1 at 2.68 and 2 at 2.71 Å) [cuboctahedron]", "Rh3": "2 Ni at 2.64 and 2.66 Å, 7 Rh (4 at 2.66, 2 at 2.72 and 1 at 2.73 Å) and 3 Pt (2 at 2.70 and 1 at 2.71 Å) [cuboctahedron]", "Pt": "1 Pt at 2.63 Å, 4 Ni (2 at 2.67 and 2 at 2.68 Å) and 7 Rh at 2.68 to 2.71 Å [cuboctahedron]"}, "lowest_mixture_of_other_formulas": [{"formula": "Rh", "share_of_atoms": 0.556}, {"formula": "NiPt", "space_group": "P4/mmm", "share_of_atoms": 0.444, "formation_energy_eV_per_atom": -0.132, "structure_is_from": "the Materials Project"}], "energy_above_that_mixture_meV_per_atom": 41}, "run_times": {"relaxation_and_ground_state": ["The learned potential PET-OMat, first guess at the structure, which DFT may not use (9 atoms): 10 s on 4 vCPUs (AMD EPYC).", "r²SCAN single point, 13 runs (9 atoms): from 15 s (72 k-points, spin-polarised) to 68 s (270 k-points, spin-polarised, light settings) on 4 vCPUs (Intel Xeon), summing to 8.6 min.", "r²SCAN single point, 30 runs (spin-polarised): from 8 s (18 atoms, 135 k-points, light settings) to 53 s (9 atoms, 784 k-points) on 16 vCPUs, summing to 10 min.", "r²SCAN relaxation, 3 runs (spin-polarised, 5 steps): from 23 s (18 atoms, 160 k-points) to 42 s (9 atoms, 360 k-points) on 16 vCPUs, summing to 90 s.", "r²SCAN single point with band energies (9 atoms, 864 k-points, bands at 488 k-points, spin-polarised): 89 s on 16 vCPUs (Intel Xeon).", "r²SCAN single point with density of states (9 atoms, 240 k-points, 1,920-point k-mesh for the density of states, spin-polarised): 16 s on 16 vCPUs (AMD EPYC).", "r²SCAN+SOC single point with density of states (9 atoms, 240 k-points, 1,920-point k-mesh for the density of states): 64 s on 16 vCPUs (AMD EPYC).", "Together these used 4.5 vCPU-hours."]}}